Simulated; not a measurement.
{"formula": "RbYO2", "space_group": "R-3m", "property": "point defect", "of": {"defect": "Y on Rb's site"}, "method": {"name": "DD-RSH-CAM supercell at one k-point, with the atoms held where r²SCAN left them after a search in PBEsol, and corrected for its size", "program": "VASP 6.6.1, with our DFT code for the band gap and the permittivities, and pydefect 0.10.1 for the correction"}, "notes": ["Charges from +2 to 0 were calculated, in a supercell of 48 atoms whose images lie 9.7 Å apart. There, at one mean-value k-point, away from Γ, VASP relaxed 14 defect structures with PBEsol, and then, with r²SCAN, the best at each charge that the defect held. A relaxation stops, often at its first step in the second functional, once it is predicted to gain under 4 meV more in the first or 8 meV in the second, and that gain is counted. One that runs out of steps may have up to 50 meV left. The size correction (after Kumagai and Oba) uses a static permittivity of 9.9 to 16.1 by axis.", "VASP then ran DD-RSH-CAM on four of the defect's structures and on the perfect cell, with the atoms held. Those are the states that were stable in r²SCAN or might become so, and the hybrid hasn't tested any other charge. The valence-band top is the perfect cell's highest level, moved by r²SCAN's step from its k-point to the true top, and the gap of 6.8 eV is DD-RSH-CAM's by our DFT code. DD-RSH-CAM's share of exact exchange falls from 100% at short range to 29% at long range, which is the inverse of the crystal's electronic permittivity, and is half way between at 0.3 Å.", "Each charge's spin was chosen at a k-point that splits degenerate levels, and in PBEsol unless another came close there, so a higher one may be the true one. Only the nearest neighbours are listed, so longer bonds may be left out.", "The remaining notes are on the crystal's structure and ground state.", "The gap in r²SCAN is typically 20 to 30% too narrow, by our tests."], "caution": "Some of these results are doubtful; see the notes after them.", "structure": {"cell": {"a": 3.482, "c": 19.517}, "sites": [["Rb", "3a", 0, 0, 0], ["Y", "3b", 0, 0, 0.5], ["O", "6c", 0, 0, 0.2253]], "relaxed_in": "r²SCAN", "starting_structure": "a calculated one from the Materials Project"}, "values": {"host_band_gap_eV": 6.81, "stable_charges": [2, 1, 0], "further_charges_may_be_stable": true, "transition_levels": [{"charges": "+2/+1", "above_valence_band_eV": 5.8, "below_conduction_band_eV": 1.01}, {"charges": "+1/0", "above_valence_band_eV": 5.98, "below_conduction_band_eV": 0.82}]}, "ground_state": {"method": "r²SCAN", "program": "our DFT code", "energy_above_hull_meV_per_atom": 0, "magnetic_order": "none"}, "notes_on_the_results": {"notes": ["As the Fermi level rises through the gap, the defect's charge goes from +2 to +1, then 0. (+2/+1) lies 5.80 eV above the valence-band top and 1.01 eV below the conduction-band bottom. (+1/0) lies 5.98 eV above the valence-band top and 0.82 eV below the conduction-band bottom. No negative state was found to be stable in the gap.", "Counting from the valence-band top, the study from r²SCAN's energies, in HSE06's gap of 5.2 eV, has (+2/+1) at 4.24 eV; (+1/0) unsettled at 5.10 eV. That puts (+2/+1) 0.92 eV below HSE06's conduction-band bottom. That study's energy at a charge of +1 isn't plain r²SCAN's, whose self-interaction tends to spread a carrier. The trapped electron's energy is taken from its orbital, as calculated in the same structure without that carrier.", "At a charge of +2, it has 6 O at 2.24 to 2.92 Å and 6 Rb at 3.55 to 3.67 Å, where Rb had 6 O at 2.91 Å and 6 Rb at 3.48 Å. At a charge of +1, with one unpaired electron and 57% of the atoms' spin on one Y, it has 6 O at 2.24 to 3.04 Å and 6 Rb at 3.45 to 3.67 Å, where Rb had 6 O at 2.91 Å and 6 Rb at 3.48 Å. At a charge of 0, with two unpaired electrons and 60% of the atoms' spin on one Y, it has 6 O at 2.46 to 2.91 Å and 6 Rb at 3.42 to 3.61 Å, where Rb had 6 O at 2.91 Å and 6 Rb at 3.48 Å.", "With self-interaction taken out, the study in r²SCAN traps an electron 0.92 eV from the conduction-band bottom, at a charge of +1. Methods can differ by half an eV or more on such a carrier, even on one structure.", "No run was made at a negative charge, since the search stops where PBEsol shows no level of the defect's own for more electrons, so such a state isn't ruled out.", "The charge +1 is stable by only 0.09 eV, which is within this method's error, so it may not be stable at all. In our tests on nine oxides of Zn, Cd or main-group metals, DD-RSH-CAM's gap was always wider than the measured one, by 0.7 eV on average. So this gap may be too wide, and levels may lie nearer one edge or both than is given.", "Another form of this crystal is 2 meV per atom lower, so this one may be unstable to a distortion that this supercell can't hold."], "on_the_method": {"known_error": "This sort of defect wasn't checked systematically, but donors' levels deeper than 0.1 eV were 0.4 eV from measured ones on average, and anion vacancies' 0.2 eV."}}, "run_times": {"this_property": ["Our DFT code, r²SCAN DFPT permittivity and Born charges with their ground state (4 atoms, 196 k-points, further k-points of its own for the field's response): 5 s on 4 vCPUs (Intel Xeon 6975P-C).", "Our DFT code, RPA@r²SCAN dielectric matrix at one q-point with its ground state (4 atoms, 16 k-points, 613 empty bands, 150 eV screening cutoff): 8 s on 4 vCPUs (Intel Xeon).", "Our DFT code, DD-RSH-CAM single point (4 atoms, 81 k-points): 11 s on 16 vCPUs (Intel Xeon).", "Our DFT code, DD-RSH-CAM's screened stand-in single point with band energies (4 atoms, 81 k-points, bands at 2 k-points): 17 s on 16 vCPUs (Intel Xeon).", "Our DFT code, r²SCAN single point (4 atoms, 196 k-points): 5 s on 4 vCPUs (AMD EPYC).", "Our DFT code, HSE06 single point with band energies (4 atoms, 81 k-points, bands at 2 k-points): 13 s on 16 vCPUs (AMD EPYC).", "Our DFT code, r²SCAN single point with band energies (4 atoms, 432 k-points, bands at 4 k-points): 6 s on 4 vCPUs (AMD EPYC).", "Our DFT code, r²SCAN DFPT Γ-point phonons, permittivity and Born charges with their ground state (4 atoms, 196 k-points, further k-points of its own for the field's response): 11 s on 4 vCPUs (AMD EPYC 9R45).", "pydefect, finite-size charge corrections, 21 runs: 2 to 3 s each on 4 vCPUs, summing to 52 s.", "Its runs, timed or not, include those on the perfect crystal, and the semilocal search for the defect's structures."]}}